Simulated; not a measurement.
{"formula": "Cr5Si3", "space_group": "I4/mcm", "property": "shifts of the vibrations at Γ with pressure", "method": {"name": "harmonic modes at Γ, from force constants by displacements in r²SCAN, in cells with 2% less and more volume, with the shape and atoms relaxed, in the same magnetic order", "program": "The DFT code, with our own scripts for the modes and their slopes", "known_error": "In our only test on a metal, Sb, the slope was nearly twice the measured one, while in 14 insulators without moments, half of 62 measured slopes, all under 10 cm⁻¹ per GPa, were met within 0.4."}, "notes": ["A Grüneisen parameter is −d ln ν/d ln V, and a slope is that times the frequency over the bulk modulus, both at zero pressure and 0 K.", "In our tests, two codes' Grüneisen parameters differed by up to 0.15 for lines above 170 cm⁻¹, and mostly by up to 0.4 for those from 90 to 150, and none under 90 was compared. For a line near 90 cm⁻¹ that pressure softens fast, they were −5.9 and −4.4.", "The magnetic order lowers the symmetry, and so splits some lines. Their means are given.", "The k-points can move a metal's low modes far: in our tests a denser mesh raised one by half in one metal, and made a large imaginary one real in another.", "The remaining notes are on the crystal's structure and ground state.", "A real form can lie above another if it is made at high pressure or temperature. DFT can also misrank two forms, as r²SCAN puts rutile above anatase, and hcp Co above bcc.", "r²SCAN puts the magnetic metals Cr, Fe and Co too low in energy beside many of their compounds, so one that has been made can seem unstable, most of all where that element is among its competing phases.", "r²SCAN can give a metal moments that are too large, or that the real one lacks, and can choose the wrong order."], "caution": "Some of these results are doubtful; see the notes after them.", "structure": {"cell": {"a": 9.172, "c": 4.637}, "sites": [["Cr", "4b", 0, 0.5, 0.25], ["Cr", "16k", 0.078, 0.2262, 0], ["Si", "4a", 0, 0, 0.25], ["Si", "8h", 0.1647, 0.6647, 0]], "relaxed_in": "r²SCAN", "starting_structure": "a measured one from the Crystallography Open Database"}, "values": {"highest_mode_slope_cm-1_per_GPa": 7.2, "highest_mode_gruneisen_parameter": 1.8, "least_gruneisen_parameter_of_modes_from_50_cm-1": 0.95, "modes": [{"frequency_cm-1": 97, "symmetry": "B2g", "allowed_in": "Raman", "gruneisen_parameter": 38.4, "slope_cm-1_per_GPa": 26.8, "kinetic_energy_and_motion": "Cr 90%"}, {"frequency_cm-1": 157, "symmetry": "A2u", "allowed_in": "infrared", "gruneisen_parameter": 8.0, "slope_cm-1_per_GPa": 9.0, "kinetic_energy_and_motion": "Cr 94%"}, {"frequency_cm-1": 162, "symmetry": "Eg", "allowed_in": "Raman", "gruneisen_parameter": 1.3, "slope_cm-1_per_GPa": 1.5, "kinetic_energy_and_motion": "Cr 76%, Si 24%"}, {"frequency_cm-1": 173, "symmetry": "Eu", "allowed_in": "infrared", "gruneisen_parameter": 1.18, "slope_cm-1_per_GPa": 1.4, "kinetic_energy_and_motion": "Cr 76%, Si 24%"}, {"frequency_cm-1": 185, "symmetry": "B1g", "allowed_in": "Raman", "gruneisen_parameter": 1.35, "slope_cm-1_per_GPa": 1.8, "kinetic_energy_and_motion": "Cr 75%, Si 25%"}, {"frequency_cm-1": 186, "symmetry": "B1u", "allowed_in": "neither Raman nor infrared", "gruneisen_parameter": 0.95, "slope_cm-1_per_GPa": 1.3, "kinetic_energy_and_motion": "Cr 67%, Si 33%"}, {"frequency_cm-1": 191, "symmetry": "Eg", "allowed_in": "Raman", "gruneisen_parameter": 2.08, "slope_cm-1_per_GPa": 2.8, "kinetic_energy_and_motion": "Cr 88%"}, {"frequency_cm-1": 216, "symmetry": "B1g", "allowed_in": "Raman", "gruneisen_parameter": 1.75, "slope_cm-1_per_GPa": 2.7, "kinetic_energy_and_motion": "Cr 100%"}, {"frequency_cm-1": 216, "symmetry": "B2u", "allowed_in": "neither Raman nor infrared", "gruneisen_parameter": 1.81, "slope_cm-1_per_GPa": 2.8, "kinetic_energy_and_motion": "Cr 100%"}, {"frequency_cm-1": 223, "symmetry": "A1g", "allowed_in": "Raman", "gruneisen_parameter": 1.06, "slope_cm-1_per_GPa": 1.7, "kinetic_energy_and_motion": "Cr 83%, Si 17%"}, {"frequency_cm-1": 223, "symmetry": "A2g", "allowed_in": "neither Raman nor infrared", "gruneisen_parameter": 1.77, "slope_cm-1_per_GPa": 2.8, "kinetic_energy_and_motion": "Cr 97%"}, {"frequency_cm-1": 228, "symmetry": "Eu", "allowed_in": "infrared", "gruneisen_parameter": 1.5, "slope_cm-1_per_GPa": 2.5, "kinetic_energy_and_motion": "Cr 95%"}, {"frequency_cm-1": 234, "symmetry": "Eg", "allowed_in": "Raman", "gruneisen_parameter": 2.31, "slope_cm-1_per_GPa": 3.9, "kinetic_energy_and_motion": "Cr 66%, Si 34%"}, {"frequency_cm-1": 240, "symmetry": "B2g", "allowed_in": "Raman", "gruneisen_parameter": 1.79, "slope_cm-1_per_GPa": 3.1, "kinetic_energy_and_motion": "Cr 99%"}, {"frequency_cm-1": 251, "symmetry": "A1u", "allowed_in": "neither Raman nor infrared", "gruneisen_parameter": 1.93, "slope_cm-1_per_GPa": 3.5, "kinetic_energy_and_motion": "Cr 100%"}, {"frequency_cm-1": 258, "symmetry": "A1g", "allowed_in": "Raman", "gruneisen_parameter": 1.51, "slope_cm-1_per_GPa": 2.8, "kinetic_energy_and_motion": "Cr 98%"}, {"frequency_cm-1": 258, "symmetry": "A2g", "allowed_in": "neither Raman nor infrared", "gruneisen_parameter": 1.55, "slope_cm-1_per_GPa": 2.9, "kinetic_energy_and_motion": "Cr 96%"}, {"frequency_cm-1": 263, "symmetry": "B2g", "allowed_in": "Raman", "gruneisen_parameter": 2.11, "slope_cm-1_per_GPa": 4.0, "kinetic_energy_and_motion": "Cr 100%"}, {"frequency_cm-1": 263, "symmetry": "Eu", "allowed_in": "infrared", "gruneisen_parameter": 1.76, "slope_cm-1_per_GPa": 3.3, "kinetic_energy_and_motion": "Cr 100%"}, {"frequency_cm-1": 272, "symmetry": "A2u", "allowed_in": "infrared", "gruneisen_parameter": 1.63, "slope_cm-1_per_GPa": 3.2, "kinetic_energy_and_motion": "Si 90%; stretches Cr–Si"}, {"frequency_cm-1": 272, "symmetry": "Eu", "allowed_in": "infrared", "gruneisen_parameter": 1.66, "slope_cm-1_per_GPa": 3.2, "kinetic_energy_and_motion": "Cr 94%"}, {"frequency_cm-1": 285, "symmetry": "B1u", "allowed_in": "neither Raman nor infrared", "gruneisen_parameter": 1.89, "slope_cm-1_per_GPa": 3.9, "kinetic_energy_and_motion": "Si 67%, Cr 33%; stretches Cr–Si"}, {"frequency_cm-1": 292, "symmetry": "A2u", "allowed_in": "infrared", "gruneisen_parameter": 1.64, "slope_cm-1_per_GPa": 3.4, "kinetic_energy_and_motion": "Si 79%, Cr 21%; stretches Cr–Si"}, {"frequency_cm-1": 315, "symmetry": "Eg", "allowed_in": "Raman", "gruneisen_parameter": 2.17, "slope_cm-1_per_GPa": 4.9, "kinetic_energy_and_motion": "Si 55%, Cr 45%; stretches Cr–Si"}, {"frequency_cm-1": 362, "symmetry": "Eg", "allowed_in": "Raman", "gruneisen_parameter": 1.5, "slope_cm-1_per_GPa": 3.9, "kinetic_energy_and_motion": "Si 76%, Cr 24%; stretches Cr–Si"}, {"frequency_cm-1": 375, "symmetry": "A2g", "allowed_in": "neither Raman nor infrared", "gruneisen_parameter": 1.23, "slope_cm-1_per_GPa": 3.3, "kinetic_energy_and_motion": "Si 94%; stretches Cr–Si"}, {"frequency_cm-1": 390, "symmetry": "Eu", "allowed_in": "infrared", "gruneisen_parameter": 1.56, "slope_cm-1_per_GPa": 4.3, "kinetic_energy_and_motion": "Si 90%; stretches Cr–Si"}, {"frequency_cm-1": 399, "symmetry": "Eu", "allowed_in": "infrared", "gruneisen_parameter": 1.68, "slope_cm-1_per_GPa": 4.8, "kinetic_energy_and_motion": "Si 74%, Cr 26%; stretches Cr–Si"}, {"frequency_cm-1": 406, "symmetry": "B1g", "allowed_in": "Raman", "gruneisen_parameter": 1.8, "slope_cm-1_per_GPa": 5.2, "kinetic_energy_and_motion": "Si 75%, Cr 25%; stretches Cr–Si"}, {"frequency_cm-1": 415, "symmetry": "B2g", "allowed_in": "Raman", "gruneisen_parameter": 1.63, "slope_cm-1_per_GPa": 4.9, "kinetic_energy_and_motion": "Si 89%; stretches Cr–Si"}, {"frequency_cm-1": 437, "symmetry": "A1g", "allowed_in": "Raman", "gruneisen_parameter": 1.53, "slope_cm-1_per_GPa": 4.8, "kinetic_energy_and_motion": "Si 82%, Cr 18%; stretches Cr–Si"}, {"frequency_cm-1": 441, "symmetry": "Eu", "allowed_in": "infrared", "gruneisen_parameter": 1.44, "slope_cm-1_per_GPa": 4.5, "kinetic_energy_and_motion": "Si 76%, Cr 24%; stretches Cr–Si"}, {"frequency_cm-1": 562, "symmetry": "A2g", "allowed_in": "neither Raman nor infrared", "gruneisen_parameter": 1.8, "slope_cm-1_per_GPa": 7.2, "kinetic_energy_and_motion": "Si 99%; stretches Si–Si and Cr–Si"}], "bulk_modulus_GPa": 140, "percent_change_of_axes_for_1_percent_of_volume": {"a": 0.32, "c": 0.36}}, "ground_state": {"method": "r²SCAN", "program": "dft", "energy_above_hull_meV_per_atom": 26, "magnetic_order": "antiferromagnetic"}, "notes_on_the_results": {"notes": ["In frozen waves, with the same functional and other k-points, the mode nearest to the one at 97 cm⁻¹ lies at 126, so that frequency is doubtful.", "The line at 97 cm⁻¹ would turn imaginary within the range of volume, so its slope holds only close to the relaxed crystal.", "If it's really a metal, free electrons largely hide the infrared lines.", "A separate calculation of its harmonic spectrum, by frozen waves, found no imaginary mode at its own wavevectors.", "The remaining notes are on the crystal's structure and ground state.", "The crystal lies 26 meV per atom above another structure of this formula, one built by analogy with a form of Mn₅Si₃, in space group P6_3/mcm.", "In its magnetic order, a distortion strains the crystal by up to 0.6% and shifts atoms by up to 0.04 Å, which is averaged out in the structure that is given."]}, "run_times": {"this_property": ["r²SCAN relaxation in a fixed cell, 6 runs (16 atoms, 540 k-points, spin-polarised): from 49 s (2 steps) to 2.1 min (5 steps) on 16 vCPUs (AMD EPYC), summing to 8.9 min.", "r²SCAN finite-difference Γ-point phonons with their ground state, 3 runs (16 atoms, 540 k-points, spin-polarised): 80 to 98 min each on 16 vCPUs (AMD EPYC), summing to 4.4 h.", "Together these used 73 vCPU-hours."]}}